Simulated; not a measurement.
{"formula": "Cu3AmS3", "space_group": "P-31m", "property": "Bader charges", "method": {"name": "r²SCAN, with Bader's analysis of the density", "program": "our DFT code", "known_error": "In our tests on over 100 crystals, our DFT code's and VASP's mean charges of an element differed by 0.01 e in the median, and by about 0.3 e at most, in perchlorates, where our DFT code's match a calculation with all the electrons."}, "notes": ["A Bader charge is not an oxidation state: in a salt it's usually smaller, and in an alloy it also counts how the atoms share the space.", "Our own script averages the atoms' charges, and gives any maximum of the density on a bond between two like atoms of a non-metal or metalloid to those atoms.", "Electrons between the atoms, as in an electride, count as an atom's unless the density has a maximum there.", "The values leave out spin–orbit coupling.", "The remaining notes are on the crystal's structure and ground state.", "Nearly all the compounds of Am from which the hull is built are copies of like elements' compounds, so a missing competing phase is likelier than usual.", "A partly filled 5f shell has several states in r²SCAN, and a calculation can end in one that is up to 0.1 eV per atom above the lowest, with another gap and another ranking of the magnetic orders. In our tests against measurement, r²SCAN bound trivalent americium too weakly, by about 0.8 eV for each Am atom, and tetravalent by 0.4. So it can make americium divalent where it really isn't.", "The ground state's moments on americium are the spins alone, without the orbital moments that spin–orbit coupling brings. In trivalent americium, the usual kind, the orbital moment cancels the spin, so americium may really have no moment.", "r²SCAN puts the filled 5f levels of americium too high and the empty ones too low, which can close a gap, and then makes its magnetic order unreliable.", "r²SCAN can give a metal moments that are too large, or that the real one lacks, and can choose the wrong order."], "values": {"mean_charges_e": {"Cu": 0.5, "Am": 1.56, "S": -1.02}, "mean_basin_volumes_Å3": {"Cu": 12.7, "Am": 19.7, "S": 22.7}}, "structure": {"cell": {"a": 6.671, "c": 6.553}, "sites": [["Cu", "6k", 0.3373, 0, 0.3739], ["Am", "2c", "1/3", "2/3", 0], ["S", "6k", 0.3321, 0, 0.738]], "relaxed_in": "r²SCAN", "starting_structure": "a guess, made by putting other elements into another crystal's structure, with its cell estimated from like compounds, by learned potentials and a fit to DFT's volumes"}, "ground_state": {"method": "r²SCAN", "program": "our DFT code", "energy_above_hull_meV_per_atom": 0, "magnetic_order": "ferromagnetic"}, "run_times": {"this_property": ["Our DFT code, r²SCAN single point with Bader charges (14 atoms, 8×8×8 k-mesh, spin-polarised): 76 s on 16 vCPUs (Intel Xeon)."]}}